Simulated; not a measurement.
{"material": "Fd-3m SrPd₂(110) on P2₁3 CoSi(110)", "family": "joints between two conductors", "design": {"substrate": "CoSi", "film": "SrPd2", "fit": 1}, "method": "One abrupt interface between two stoichiometric slabs in vacuum, at 0 K, with the film strained to the substrate. Indices are on the axes of each space group's standard setting. Each crystal was relaxed beforehand in r²SCAN+rVV10 in VASP. The learned potential PET-MAD ranked its faces and endings, and with D3 chose the arrangement, and but for magnetic metals and some other magnets set the film's thinning and inner displacements and each slab's far face, which DFT holds as they are. On earlier builds of our DFT code (PAW, 480 eV, dipole correction), r²SCAN+rVV10 first relaxed up to 6 Å on each side of the interface, and the same atoms of each slab alone, for up to three pairs of endings. The values are those of the pair with the highest work of separation less the cost of its two cuts, which is the potential's less what the bare slabs gain in DFT.", "check_against_measurements": {"summary": "The works were compared with published values for 30 pairs. The 6 pairs of solid elements, whose values rest on estimated surface energies, were 0.27 J/m² off (root mean square), but the 24 of a metal on a carbide, nitride or boride, mostly measured as liquid drops and then raised by 28% (the median by which the solid metals' calculated surface energies exceed their liquids' measured surface tensions), were 1.3 J/m² too high on average, and their differences hardly beat predicting none (1.15 against 1.26 J/m²). The work functions of 41 faces, nearly all of elements, were 0.31 eV off, and 0.11 eV too low on average. Works between other compounds, and the distance, are unchecked. About a fifth of the library was added after this comparison: most of its magnets, ordered alloys and semimetals, every crystal of over 24 atoms, and those with Pr, Nd or a noble gas.", "properties": {"work of separation": {"bar": "missed, with an error in a change of 1.18 J/m², against a bar of 0.45 and 1.44 for predicting no change", "least_change_taken_as_resolved": "1.45 J/m²"}, "contact potential": {"bar": "missed, with an error in a change of 0.41 eV, against a bar of 0.30 and 0.82 for predicting no change", "least_change_taken_as_resolved": "0.45 eV"}}}, "warnings": ["Nothing tests how far the two crystals would react in time, or whether this interface could be grown. Other faces, endings or oxygen contents can give very different values."], "caution": "Some of these results are doubtful; see the notes after them.", "substrate": {"formula": "CoSi", "space_group": "P2_13", "lattice_lengths_A": [4.376, 4.376, 4.376], "face": "(110)", "cells_in_the_ending": 1, "outer_planes_before_relaxing": "Si, CoSi at 0.6 Å, Co₂ at 1.4 Å, CoSi at 2.1 Å", "on_the_relaxed_bare_face": "each element's outermost atom lies at a depth of 0.0 Å for Si and 0.6 Å for Co", "bare_work_function_eV": 5.1}, "film": {"formula": "SrPd2", "space_group": "Fd-3m", "lattice_lengths_A": [7.834, 7.834, 7.834], "face": "(110)", "cells_in_the_ending": 1, "outer_planes_before_relaxing": "Pd₂, Sr₂Pd₂ at 1.4 Å, Pd₂ at 2.8 Å", "on_the_relaxed_bare_face": "each element's outermost atom lies at a depth of 0.0 Å for Pd and 0.9 Å for Sr", "note": "The lattice lengths are the unstrained crystal's, and the bare levels the strained film's.", "bare_work_function_eV": 3.88}, "fit": "2 cells of SrPd₂(110) on 3 of CoSi(110), with [001] along [1-11], in 81.2 Å² and 156 atoms; the film is strained by −3.2% and −3.2% in the plane and +3.7% along its normal", "values": {"work_of_separation_J_per_m2": 2.93, "shortest_distance_across_A": 2.25, "contact_potential_eV": -1.22}, "standard_errors": {}, "definitions": {"work_of_separation_J_per_m2": "The energy to part the interface into two relaxed slabs, with the film still strained.", "shortest_distance_across_A": "The shortest distance between an atom of the substrate and one of the film.", "contact_potential_eV": "The film's work function less the substrate's, on the bare faces that join."}, "search": ["the learned potential PET-MAD, with D3's dispersion, relaxed 32 placings of 3 pairs of endings, and has a work of separation of 3.08 J/m² for this one", "CoSi ends, before relaxing and in one cell of its face, in Si, CoSi at 0.6 Å, Co₂ at 1.4 Å, CoSi at 2.1 Å", "SrPd₂ ends, before relaxing and in one cell of its face, in Pd₂, Sr₂Pd₂ at 1.4 Å, Pd₂ at 2.8 Å"], "other_endings": ["in the same DFT with SrPd₂ ending in Pd, Sr₂Pd₂ at 1.4 Å, Pd₂ at 2.8 Å (the cut goes through a plane of Pd₂, and leaves it partly filled, with Pd), which ranks 0.28 J/m² behind: contact potential −1.60 eV and work of separation 2.60 J/m², with a bare work function of 3.50 eV for SrPd₂ and Pd–Si nearest across (its joined cell's furthest atom, of Pd, moved 1.18 Å)", "in the same DFT with SrPd₂ ending in Sr₂Pd₂, Pd₂ at 1.4 Å, Sr₂Pd₂ at 2.8 Å, which ranks 0.47 J/m² behind: contact potential −2.26 eV and work of separation 2.46 J/m², with a bare work function of 2.84 eV for SrPd₂ and Pd–Si nearest across (its joined cell's furthest atom, of Si, moved 1.10 Å)"], "bonding": "shortest distance across 2.25 Å (Pd–Si, the film's atom first); contacts within 1.17 times their covalent radii and 0.7 Å of both atoms' shortest: Pd–Si 11.1 per nm² at 2.25–2.58 Å, Pd–Co 8.6 per nm² at 2.60–2.95 Å, Sr–Co 6.2 per nm² at 3.20–3.56 Å", "structure": {"cell_A": [[4.376, 6.188, 0.0], [-8.752, 6.188, 0.0], [0.0, 0.0, 40.32]], "symbols": "Si Co Si Co Co Co Si Si Si Co Si Co Co Co Si Si Si Co Si Co Co Co Si Si Si Co Si Co Co Co Si Si Si Co Si Co Co Co Si Si Si Co Si Co Co Co Si Si Si Co Si Co Co Co Si Si Si Co Si Co Co Co Si Si Si Co Si Co Co Co Si Si Si Co Si Co Co Co Si Si Si Co Si Co Co Co Si Si Si Co Si Co Co Co Si Si Sr Sr Pd Pd Pd Pd Sr Sr Pd Pd Pd Pd Sr Sr Pd Pd Pd Pd Sr Sr Pd Pd Pd Pd Sr Sr Pd Pd Pd Pd Sr Sr Pd Pd Pd Pd Sr Sr Pd Pd Pd Pd Sr Sr Pd Pd Pd Pd Sr Sr Pd Pd Pd Pd Sr Sr Pd Pd Pd Pd", "substrate_atoms": 96, "positions_from_the_learned_potential_A": [[-1.73, 6.06, 7.11], [-3.89, 11.71, 7.68], [-2.64, 9.84, 7.67], [-0.49, 9.35, 8.32], [-2.63, 7.71, 8.49], [-6.1, 5.31, 9.24], [-0.4, 7.2, 9.0], [-3.97, 10.84, 9.75], [-1.78, 9.26, 10.12], [-3.91, 8.62, 10.71], [-2.6, 6.78, 10.69], [-0.47, 6.19, 11.36], [-2.65, 10.83, 11.61], [-1.72, 8.39, 12.25], [-4.79, 4.06, 12.24], [-3.97, 7.74, 12.81], [-1.78, 6.19, 13.2], [-3.91, 11.72, 13.78], [-2.6, 9.87, 13.78], [-0.46, 9.28, 14.4], [-2.66, 7.74, 14.65], [-6.11, 5.31, 15.3], [-0.41, 7.14, 15.3], [-3.98, 10.86, 15.92], [-1.78, 9.3, 16.23], [-3.92, 8.64, 16.79], [-2.6, 6.74, 16.93], [-0.47, 6.19, 17.47], [-2.66, 10.78, 17.69], [-1.71, 8.39, 18.26], [-4.84, 4.12, 18.39], [-3.84, 7.88, 18.9], [-6.1, 6.06, 7.11], [0.48, 5.53, 7.68], [1.74, 3.65, 7.67], [-4.86, 9.35, 8.32], [-7.01, 7.71, 8.49], [2.65, 5.31, 9.24], [-4.78, 7.2, 9.0], [0.41, 4.65, 9.75], [-6.16, 9.26, 10.12], [0.47, 2.43, 10.71], [-6.97, 6.78, 10.69], [-4.84, 6.19, 11.36], [1.73, 4.64, 11.61], [-6.1, 8.39, 12.25], [-4.79, 10.25, 12.24], [0.41, 1.55, 12.81], [-6.15, 6.19, 13.2], [0.47, 5.53, 13.78], [1.78, 3.67, 13.79], [-4.85, 9.29, 14.42], [-7.04, 7.74, 14.67], [2.65, 5.3, 15.32], [-4.79, 7.15, 15.32], [0.42, 4.65, 15.91], [-6.15, 9.28, 16.31], [0.47, 2.42, 16.85], [-6.96, 6.74, 17.0], [-4.83, 6.22, 17.45], [1.71, 4.61, 17.73], [-6.07, 8.43, 18.4], [-4.8, 10.31, 18.49], [0.44, 1.58, 19.08], [2.65, 6.06, 7.11], [-3.89, 5.53, 7.68], [-2.64, 3.65, 7.67], [-0.49, 3.16, 8.32], [1.75, 7.71, 8.49], [-1.72, 5.31, 9.24], [-0.4, 1.01, 9.0], [-3.97, 4.65, 9.75], [-1.78, 3.07, 10.12], [0.47, 8.62, 10.71], [1.78, 6.78, 10.69], [3.91, 6.19, 11.36], [-2.65, 4.64, 11.61], [-1.72, 2.2, 12.25], [-0.41, 4.06, 12.24], [0.41, 7.74, 12.81], [2.6, 6.19, 13.2], [-3.91, 5.53, 13.77], [-2.59, 3.67, 13.79], [-0.45, 3.09, 14.43], [1.73, 7.73, 14.65], [-1.73, 5.29, 15.3], [-0.4, 0.95, 15.36], [-3.98, 4.66, 15.9], [-1.78, 3.08, 16.27], [0.45, 8.61, 16.75], [1.8, 6.73, 16.97], [3.94, 6.21, 17.56], [-2.67, 4.6, 17.71], [-1.69, 2.18, 18.32], [-0.48, 4.1, 18.32], [0.38, 7.72, 18.82], [-1.83, 9.52, 33.21], [-5.44, 9.05, 33.2], [0.74, 1.55, 32.8], [-5.82, 6.19, 32.8], [-3.71, 11.5, 31.67], [0.81, 3.97, 31.67], [-6.35, 7.77, 30.12], [-0.93, 1.51, 30.12], [-3.63, 9.28, 30.18], [2.93, 4.64, 30.18], [-3.62, 6.99, 28.7], [-3.65, 11.58, 28.7], [2.39, 6.21, 27.3], [-5.29, 9.26, 27.3], [0.74, 1.55, 27.3], [-5.82, 6.18, 27.3], [-3.64, 11.6, 25.86], [-3.64, 6.96, 25.86], [-6.39, 7.76, 24.47], [-5.35, 4.56, 24.53], [-3.64, 9.3, 24.48], [2.92, 4.62, 24.5], [-3.61, 7.11, 23.01], [-3.79, 11.52, 22.96], [-1.84, 9.42, 21.27], [-5.3, 9.13, 21.49], [0.71, 1.5, 21.62], [-5.91, 6.15, 21.92], [-3.56, 11.71, 20.02], [-4.25, 5.89, 19.96], [2.55, 6.42, 33.21], [-1.07, 5.96, 33.2], [-3.64, 4.64, 32.8], [-1.45, 3.09, 32.8], [0.67, 8.41, 31.67], [-3.56, 7.06, 31.67], [-1.97, 4.67, 30.12], [-5.3, 4.6, 30.12], [0.74, 6.19, 30.18], [-1.45, 7.73, 30.18], [0.76, 3.89, 28.7], [0.72, 8.48, 28.7], [-1.98, 9.3, 27.3], [-0.92, 6.16, 27.3], [-3.63, 4.64, 27.3], [-1.45, 3.09, 27.3], [0.74, 8.51, 25.86], [0.74, 3.87, 25.86], [-1.87, 4.73, 24.45], [-1.0, 1.46, 24.32], [0.75, 6.18, 24.44], [-1.43, 7.75, 24.4], [0.87, 3.93, 22.99], [0.7, 8.3, 22.86], [2.4, 6.37, 20.94], [-1.31, 5.98, 20.88], [-3.67, 4.65, 22.24], [-1.36, 3.15, 21.81], [-3.28, 3.26, 20.09], [0.85, 3.73, 20.18]], "relaxed_positions_A": [[-1.73, 6.06, 7.11], [-3.89, 11.71, 7.68], [-2.64, 9.84, 7.67], [-0.49, 9.35, 8.32], [-2.63, 7.71, 8.49], [-6.1, 5.31, 9.24], [-0.4, 7.2, 9.0], [-3.97, 10.84, 9.75], [-1.78, 9.26, 10.12], [-3.91, 8.62, 10.71], [-2.6, 6.78, 10.69], [-0.47, 6.19, 11.36], [-2.65, 10.83, 11.61], [-1.72, 8.39, 12.25], [-4.79, 4.06, 12.24], [-3.97, 7.74, 12.81], [-1.78, 6.19, 13.2], [-3.92, 11.73, 13.8], [-2.61, 9.86, 13.79], [-0.46, 9.28, 14.41], [-2.66, 7.73, 14.67], [-6.12, 5.3, 15.33], [-0.42, 7.14, 15.31], [-3.98, 10.85, 15.93], [-1.78, 9.3, 16.25], [-3.91, 8.64, 16.82], [-2.6, 6.73, 16.94], [-0.47, 6.2, 17.5], [-2.67, 10.78, 17.72], [-1.72, 8.4, 18.3], [-4.84, 4.13, 18.41], [-3.85, 7.87, 18.92], [-6.1, 6.06, 7.11], [0.48, 5.53, 7.68], [1.74, 3.65, 7.67], [-4.86, 9.35, 8.32], [-7.01, 7.71, 8.49], [2.65, 5.31, 9.24], [-4.78, 7.2, 9.0], [0.41, 4.65, 9.75], [-6.16, 9.26, 10.12], [0.47, 2.43, 10.71], [-6.97, 6.78, 10.69], [-4.84, 6.19, 11.36], [1.73, 4.64, 11.61], [-6.1, 8.39, 12.25], [-4.79, 10.25, 12.24], [0.41, 1.55, 12.81], [-6.15, 6.19, 13.2], [0.46, 5.53, 13.79], [1.78, 3.67, 13.8], [-4.84, 9.28, 14.43], [-7.04, 7.74, 14.69], [2.65, 5.29, 15.35], [-4.8, 7.16, 15.32], [0.42, 4.66, 15.92], [-6.15, 9.29, 16.32], [0.48, 2.42, 16.89], [-6.96, 6.74, 17.0], [-4.84, 6.23, 17.47], [1.7, 4.6, 17.76], [-6.06, 8.44, 18.41], [-4.81, 10.32, 18.53], [0.47, 1.58, 19.1], [2.65, 6.06, 7.11], [-3.89, 5.53, 7.68], [-2.64, 3.65, 7.67], [-0.49, 3.16, 8.32], [1.75, 7.71, 8.49], [-1.72, 5.31, 9.24], [-0.4, 1.01, 9.0], [-3.97, 4.65, 9.75], [-1.78, 3.07, 10.12], [0.47, 8.62, 10.71], [1.78, 6.78, 10.69], [3.91, 6.19, 11.36], [-2.65, 4.64, 11.61], [-1.72, 2.2, 12.25], [-0.41, 4.06, 12.24], [0.41, 7.74, 12.81], [2.6, 6.19, 13.2], [-3.91, 5.54, 13.79], [-2.6, 3.67, 13.8], [-0.45, 3.09, 14.43], [1.73, 7.73, 14.68], [-1.73, 5.28, 15.33], [-0.41, 0.96, 15.36], [-3.98, 4.66, 15.91], [-1.77, 3.09, 16.28], [0.46, 8.62, 16.78], [1.8, 6.73, 16.97], [3.93, 6.22, 17.59], [-2.67, 4.59, 17.75], [-1.68, 2.17, 18.34], [-0.49, 4.11, 18.36], [0.38, 7.74, 18.84], [-1.82, 9.52, 33.29], [-5.43, 9.05, 33.28], [0.75, 1.55, 32.88], [-5.81, 6.19, 32.88], [-3.69, 11.5, 31.75], [0.83, 3.97, 31.75], [-6.34, 7.77, 30.2], [-0.91, 1.51, 30.2], [-3.62, 9.28, 30.26], [2.94, 4.64, 30.26], [-3.61, 6.99, 28.78], [-3.64, 11.58, 28.78], [2.41, 6.21, 27.38], [-5.28, 9.26, 27.38], [0.76, 1.55, 27.38], [-5.81, 6.19, 27.38], [-3.62, 11.6, 25.94], [-3.62, 6.96, 25.94], [-6.38, 7.76, 24.54], [-5.33, 4.56, 24.59], [-3.63, 9.3, 24.56], [2.94, 4.62, 24.57], [-3.6, 7.11, 23.1], [-3.79, 11.5, 23.02], [-1.84, 9.41, 21.33], [-5.29, 9.13, 21.57], [0.72, 1.5, 21.67], [-5.9, 6.15, 21.98], [-3.55, 11.71, 20.07], [-4.27, 5.89, 19.99], [2.56, 6.43, 33.29], [-1.05, 5.96, 33.28], [-3.62, 4.64, 32.88], [-1.43, 3.09, 32.88], [0.68, 8.41, 31.75], [-3.55, 7.07, 31.75], [-1.96, 4.68, 30.2], [-5.29, 4.61, 30.2], [0.75, 6.19, 30.26], [-1.43, 7.74, 30.26], [0.77, 3.89, 28.78], [0.74, 8.49, 28.78], [-1.97, 9.31, 27.38], [-0.91, 6.17, 27.38], [-3.62, 4.64, 27.38], [-1.43, 3.09, 27.38], [0.75, 8.51, 25.94], [0.75, 3.87, 25.94], [-1.86, 4.73, 24.5], [-0.98, 1.46, 24.37], [0.77, 6.18, 24.53], [-1.42, 7.75, 24.5], [0.89, 3.95, 23.04], [0.7, 8.31, 22.93], [2.39, 6.37, 20.96], [-1.34, 5.98, 20.87], [-3.66, 4.66, 22.26], [-1.36, 3.16, 21.87], [-3.27, 3.26, 20.11], [0.86, 3.71, 20.2]], "largest_force_eV_per_A": 0.018}, "notes_on_the_results": {"warnings": ["The joined cell has rearranged, moving an atom of Pd in SrPd₂ by 1.3 Å, and another search could end elsewhere."]}, "run_times": ["structure search with the learned potential PET-MAD and D3 (156 atoms): 363 s on 16 vCPUs (AMD EPYC).", "r²SCAN+rVV10 relaxation of a slab in our DFT code, 5 runs (60 to 156 atoms): 51 to 587 s each on 16 vCPUs (AMD EPYC, Intel Xeon).", "r²SCAN+rVV10 single point of a slab in our DFT code, 5 runs (60 to 156 atoms): 68 to 687 s each on 16 vCPUs (AMD EPYC, Intel Xeon).", "r²SCAN+rVV10 relaxation of a slab in our DFT code (60 atoms): 146 s on 16 vCPUs (AMD EPYC).", "r²SCAN+rVV10 single point of a slab in our DFT code, 2 runs (60 atoms): 248 to 539 s each on 16 vCPUs (AMD EPYC, Intel Xeon).", "r²SCAN+rVV10 relaxation of a slab in our DFT code (60 atoms): 241 s on 16 vCPUs (Intel Xeon).", "r²SCAN+rVV10 single point of a slab in our DFT code, 5 runs (60 to 156 atoms): 112 to 512 s each on 16 vCPUs (AMD EPYC, Intel Xeon).", "r²SCAN+rVV10 single point of a slab in our DFT code, 3 runs (60 atoms): 211 to 622 s each on 8 vCPUs (Intel Xeon).", "r²SCAN+rVV10 relaxation of a slab in our DFT code (60 atoms): 322 s on 8 vCPUs (Intel Xeon)."]}